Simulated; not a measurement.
{"material": "amorphous Si₆₂Ba₃₃Sr₅ oxynitride with 35% N", "family": "silicate glasses and oxynitrides", "design": {"base": "Si", "second": "Ba", "second_percent": 33, "third": "Sr", "third_percent": 5, "fourth": null, "fourth_percent": 0, "nitrogen": 35}, "nominal_atomic_percent": {"Ba": 13.87, "N": 20.29, "O": 37.67, "Si": 26.06, "Sr": 2.1}, "method": "The learned potential PET-MAD-S 1.6 cooled 6 melts of about 99 atoms (starting temperature 3800 to 4100 K) at 84 to 91 K/ps, with its pressure corrected to DFT's, to 45% of their starting temperature, and then to 300 K in a few ps. r²SCAN+rVV10 then relaxed each glass's atoms and volume at 0 K. Springs kept the hot anions from pairing. So fast a quench leaves more disorder than a real glass has, and the composition may really crystallise or unmix. VASP then calculated the cells in r²SCAN+rVV10 at one k-point, without spin. A cell counts as relaxed if no force is over 0.15 eV/Å. A learned potential proposes how the ions follow a strain or a field, and directions in which it slides are pinned. That can leave one cell's modulus a fifth too high. The moduli are Voigt's averages, an upper bound. Neighbours are counted within 1.32 times the cation's usual distance to its three nearest anions, and their means are over the cations. The mean bond length averages each kind of bond's median. The formation energy is from the elements' crystals and molecules, whose runs had their own cutoff and k-meshes, with no correction. The electrons' responses are plain r²SCAN's. The spectrum is of independent electrons on a finer mesh, with the empty bands raised by HSE06's shift. Tauc's line is fitted where α is 30,000 to 200,000 per cm, and no gap is given where it ends well below the cells' lowest transitions. The index is at 633 nm, from ε∞ in a finite field, with that spectrum's dispersion.", "check_against_measurements": {"summary": "Against measurements on dense films and bulk glasses of oxides and oxynitrides, this method's mean error, and its root-mean-square error in a change, were: density 1% low and 5% (45 cases); Young's modulus 18% low and 21% (29 cases); index 1% high and 3% (34 cases); dielectric constant κ 3% low and 37% (76 cases); Tauc gap 13% low and 23% (31 cases, and 1 with no value). Over amorphous materials of all sorts, they were 1% high and 2% for 50 bond lengths, and 1% high and 13% for 53 coordination numbers. No formation energy or thermal conductivity was compared.", "properties": {"density": {"bar": "met", "least_change_taken_as_resolved": "12%"}, "Young's modulus": {"bar": "missed, with an error in a change of 21% (23% among films), against a bar of 11% and 64% for predicting no change", "least_change_taken_as_resolved": "26%"}, "refractive index": {"bar": "missed, with an error in a change of 4.1% among films, against a bar of 3.5% and 19% for predicting no change", "least_change_taken_as_resolved": "7%"}, "dielectric constant κ": {"bar": "missed, with an error in a change of 37% (45% among films), against a bar of 15% and 90% for predicting no change", "least_change_taken_as_resolved": "57%"}, "Tauc gap": {"bar": "missed, with an error in a change of 23%, against a bar of 9% and 39% for predicting no change", "least_change_taken_as_resolved": "26%"}, "mean bond length": {"bar": "missed, with an error in a change of 2.7% among films, against a bar of 2% and 22% for predicting no change", "least_change_taken_as_resolved": "4%"}, "mean coordination number": {"bar": "missed, with an error in a change of 13% (15% among films), against a bar of 10% and 69% for predicting no change", "least_change_taken_as_resolved": "17%"}}}, "density_g_per_cm3": {"mean": 3.995, "standard_error": 0.041, "cells": 6}, "youngs_modulus_gpa": {"mean": 81.749, "standard_error": 2.746, "cells": 6}, "refractive_index": {"mean": 1.788, "standard_error": 0.01, "cells": 4}, "static_dielectric_constant": {"mean": 9.852, "standard_error": 0.229, "cells": 4}, "tauc_gap_ev": {"mean": 4.49, "standard_error": 0.072, "cells": 4}, "mean_coordination": {"mean": 5.369, "standard_error": 0.039, "cells": 6}, "mean_bond_length_angstrom": {"mean": 2.299, "standard_error": 0.011, "cells": 6}, "formation_energy_ev_per_atom": {"mean": -2.436, "standard_error": 0.01, "cells": 6}, "reuss_lower_bound_on_youngs_modulus_gpa": 72.61, "neighbours": {"Ba": {"N": {"number": 2.512, "median_distance_angstrom": 2.952}, "O": {"number": 5.256, "median_distance_angstrom": 2.8}}, "N": {"Ba": {"number": 1.717, "median_distance_angstrom": 2.952}, "Si": {"number": 2.192, "median_distance_angstrom": 1.7}, "Sr": {"number": 0.25, "median_distance_angstrom": 2.734}}, "O": {"Ba": {"number": 1.924, "median_distance_angstrom": 2.8}, "Si": {"number": 1.576, "median_distance_angstrom": 1.66}, "Sr": {"number": 0.241, "median_distance_angstrom": 2.651}}, "Si": {"N": {"number": 1.697, "median_distance_angstrom": 1.7}, "O": {"number": 2.277, "median_distance_angstrom": 1.66}}, "Sr": {"N": {"number": 2.5, "median_distance_angstrom": 2.734}, "O": {"number": 4.5, "median_distance_angstrom": 2.651}}}, "spectrum": {"note": "Near and below the gap it includes the defect states that so fast a quench leaves.", "photon_energy_ev": [3.5, 4.0, 4.5, 5.0, 5.5, 6.0, 6.5, 7.0, 7.5], "epsilon_2": [0.003, 0.013, 0.061, 0.166, 0.353, 0.68, 1.102, 1.471, 1.941]}, "notes_on_the_results": {"remarks": ["HSE06's highest filled and lowest empty levels at Γ, which may be a defect's, lie 3.52, 3.38, 3.76, 4.22 eV apart in the cells. It puts the six levels on each side of the gap 0.90 eV further apart, on average, than r²SCAN does.", "Tauc's line is fitted to the cells' mean r²SCAN spectrum of independent electrons, raised by that much, where α is 30,000 to 200,000 cm⁻¹. α first reaches 10,000 cm⁻¹ at 4.80 eV and 100,000 cm⁻¹ at 6.00 eV.", "The cells' own indices are 1.784, 1.805, 1.761, 1.803, and those cells' mean density is 3.954 g/cm³."]}, "run_times": ["melt and quench on the learned potential PET-MAD-S 1.6 (with VASP's single points, to correct its pressure), 6 runs (97 to 100 atoms): 5,127 to 6,934 s each on 4 vCPUs (AMD EPYC, Intel Xeon).", "r²SCAN+rVV10 relaxation in VASP, 6 runs (97 to 100 atoms): 915 to 1,745 s each on 16 vCPUs (AMD EPYC).", "r²SCAN response to a field in VASP, 4 runs (97 to 100 atoms): 1,067 to 2,643 s each on 16 vCPUs (AMD EPYC, Intel Xeon).", "r²SCAN+rVV10 force constants in VASP, 4 runs (97 to 100 atoms): 654 to 891 s each on 16 vCPUs (AMD EPYC).", "r²SCAN+rVV10 elastic constants in VASP, 6 runs (97 to 100 atoms): 788 to 1,415 s each on 16 vCPUs (AMD EPYC, Intel Xeon).", "HSE06 levels in VASP, 4 runs (97 to 100 atoms): 214 to 232 s each on 16 vCPUs (Intel Xeon).", "r²SCAN optical spectrum in VASP, 4 runs (97 to 100 atoms): 798 to 1,164 s each on 16 vCPUs (AMD EPYC)."]}